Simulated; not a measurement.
{"series": "A molecule breaks one of a surface atom's bonds (the etchant: HF; the proton's relay: none; the atom's end groups: (NH₂); the atom's bonds to the solid: 3; the kind of bond: one to the solid)", "what_changes": "the surface and its site, and where an atom has unlike bonds the one that breaks", "about": "These values are gathered from the members' own records, and the series may have further members that aren't given here. A pair of members is compared in the methods that have both. The methods disagree on it if two put it in opposite orders, each by more than any stated margin, and it's otherwise too close to tell if one is within that margin. Signs are counted likewise. A percentage is null where the mean size is within the margin. Agreement between methods doesn't show that they're right.", "quantities": [{"quantity": "the barrier from the lowest earlier minimum on the surface to the saddle, in eV", "methods_and_checks": [{"for": ["Ge(111), with one H on each top Ge atom; site 1; (*Ge)₃Ge(NH₂); bond to *Ge (a back bond)"], "about": "Plane-wave PAW DFT on slabs in the DFT code, with no zero-point terms. A learned potential proposed the structures, r²SCAN+rVV10 converged them, and any other method is a single point on those. Where 17 saddles from the same search were set against experiments, mostly for small molecules on silicon and metals, r²SCAN+rVV10's energy from the gas was off by 0.38 eV on average (70% of their mean size), and too low in 16. Against seven measured activation energies of eliminations from silanes, halodisilanes and germanes in the gas, r²SCAN+rVV10 with zero-point terms was off by 0.18 eV on average (8%), and missed our mark on the changes between like reactions (0.28 eV off, or about 100% of their mean size). On those molecules ωB97M-V (7%) and CCSD(T) (5%) met our marks. The highest step of one atom's removal didn't predict the measured activation energies of eight whole etches of Si and SiO₂, and missed our mark. Three of those, all by halogens or their atoms, had a stage for which no path to a stable product was found, and the other five were off by 0.8 eV on average (about 80%). RPBE has no dispersion term, so can put a state that dispersion binds, as it does a large adsorbed molecule, far too high. The methods' agreement is therefore also counted without it."}, {"for": ["β-Si₃N₄(0001) with 6.0 NH₂ and 6.0 NH per nm²; site 1; (*N)₂(*NH)Si(NH₂); bond to *N (a back bond)", "β-Si₃N₄(0001) with 6.0 NH₂ and 6.0 NH per nm²; site 1; (*N)₂(*NH)Si(NH₂); bond to *NH (a back bond)"], "about": "Plane-wave PAW DFT on slabs in the DFT code, with no zero-point terms. A learned potential proposed the structures, r²SCAN+rVV10 converged them, and any other method is a single point on those. Where 17 saddles from the same search were set against experiments, mostly for small molecules on silicon and metals, r²SCAN+rVV10's energy from the gas was off by 0.38 eV on average (70% of their mean size), and too low in 16. Against seven measured activation energies of eliminations from silanes, halodisilanes and germanes in the gas, r²SCAN+rVV10 with zero-point terms was off by 0.18 eV on average (8%), and missed our mark on the changes between like reactions (0.28 eV off, or about 100% of their mean size). On those molecules ωB97M-V (7%) and CCSD(T) (5%) met our marks. The highest step of one atom's removal didn't predict the measured activation energies of eight whole etches of Si and SiO₂, and missed our mark. Three of those, all by halogens or their atoms, had a stage for which no path to a stable product was found, and the other five were off by 0.8 eV on average (about 80%). RPBE has no dispersion term, so can put a state that dispersion binds, as it does a large adsorbed molecule, far too high. The methods' agreement is therefore also counted without it. A value “on a cluster” is a hybrid's on the slab, corrected to the named method on a cluster that is cut from it, and so isn't independent of that hybrid's."}], "members": [{"member": "Ge(111), with one H on each top Ge atom; site 1; (*Ge)₃Ge(NH₂); bond to *Ge (a back bond)", "note": "Its own record lists a doubt.", "r²SCAN+rVV10": 2.32, "HSE06-D3(BJ)": 2.52, "rev-vdW-DF2": 2.27, "RPBE": 2.43, "ωB97M-V": 2.48}, {"member": "β-Si₃N₄(0001) with 6.0 NH₂ and 6.0 NH per nm²; site 1; (*N)₂(*NH)Si(NH₂); bond to *N (a back bond)", "note": "Its own record lists a doubt.", "r²SCAN+rVV10": 1.88, "CCSD(T) on a cluster": 1.93, "HSE06-D3(BJ)": 2.03, "rev-vdW-DF2": 1.86, "RPBE": 2.31, "ωB97M-V": 1.84}, {"member": "β-Si₃N₄(0001) with 6.0 NH₂ and 6.0 NH per nm²; site 1; (*N)₂(*NH)Si(NH₂); bond to *NH (a back bond)", "note": "Only a part of the step has a saddle. The bond may stay as a dative one, so this is an addition across it."}], "agreement": {"margin": 0.03, "all methods but RPBE and CCSD(T) on a cluster": {"on_each_member's_sign": {"agree": 2, "disagree": 0}, "on_each_pair's_order": {"agree": 1, "disagree": 0}}, "all methods": {"on_each_member's_sign": {"agree": 2, "disagree": 0}, "on_each_pair's_order": {"agree": 1, "disagree": 0}}, "HSE06-D3(BJ) against r²SCAN+rVV10": {"on_each_member's_sign": {"agree": 2, "disagree": 0}, "on_each_pair's_order": {"agree": 1, "disagree": 0}, "mean_difference": 0.175, "mean_absolute_difference_as_percent_of_the_mean_size": 8.3, "mean_absolute_difference_in_changes_between_members_as_percent_of_their_mean_size": 11.4}, "rev-vdW-DF2 against r²SCAN+rVV10": {"on_each_member's_sign": {"agree": 2, "disagree": 0}, "on_each_pair's_order": {"agree": 1, "disagree": 0}, "mean_difference": -0.035, "mean_absolute_difference_as_percent_of_the_mean_size": 1.7, "mean_absolute_difference_in_changes_between_members_as_percent_of_their_mean_size": 6.8}, "ωB97M-V against r²SCAN+rVV10": {"on_each_member's_sign": {"agree": 2, "disagree": 0}, "on_each_pair's_order": {"agree": 1, "disagree": 0}, "mean_difference": 0.06, "mean_absolute_difference_as_percent_of_the_mean_size": 4.8, "mean_absolute_difference_in_changes_between_members_as_percent_of_their_mean_size": 45.5}, "RPBE against r²SCAN+rVV10": {"on_each_member's_sign": {"agree": 2, "disagree": 0}, "on_each_pair's_order": {"agree": 1, "disagree": 0}, "mean_difference": 0.27, "mean_absolute_difference_as_percent_of_the_mean_size": 12.9, "mean_absolute_difference_in_changes_between_members_as_percent_of_their_mean_size": 72.7}}}, {"quantity": "the largest rise on the whole way from the reactants to the products, any desorption included, in eV", "methods_and_checks": [{"for": ["Ge(111), with one H on each top Ge atom; site 1; (*Ge)₃Ge(NH₂); bond to *Ge (a back bond)"], "about": "Plane-wave PAW DFT on slabs in the DFT code, with no zero-point terms. A learned potential proposed the structures, r²SCAN+rVV10 converged them, and any other method is a single point on those. Where 17 saddles from the same search were set against experiments, mostly for small molecules on silicon and metals, r²SCAN+rVV10's energy from the gas was off by 0.38 eV on average (70% of their mean size), and too low in 16. Against seven measured activation energies of eliminations from silanes, halodisilanes and germanes in the gas, r²SCAN+rVV10 with zero-point terms was off by 0.18 eV on average (8%), and missed our mark on the changes between like reactions (0.28 eV off, or about 100% of their mean size). On those molecules ωB97M-V (7%) and CCSD(T) (5%) met our marks. The highest step of one atom's removal didn't predict the measured activation energies of eight whole etches of Si and SiO₂, and missed our mark. Three of those, all by halogens or their atoms, had a stage for which no path to a stable product was found, and the other five were off by 0.8 eV on average (about 80%). RPBE has no dispersion term, so can put a state that dispersion binds, as it does a large adsorbed molecule, far too high. The methods' agreement is therefore also counted without it."}, {"for": ["β-Si₃N₄(0001) with 6.0 NH₂ and 6.0 NH per nm²; site 1; (*N)₂(*NH)Si(NH₂); bond to *N (a back bond)", "β-Si₃N₄(0001) with 6.0 NH₂ and 6.0 NH per nm²; site 1; (*N)₂(*NH)Si(NH₂); bond to *NH (a back bond)"], "about": "Plane-wave PAW DFT on slabs in the DFT code, with no zero-point terms. A learned potential proposed the structures, r²SCAN+rVV10 converged them, and any other method is a single point on those. Where 17 saddles from the same search were set against experiments, mostly for small molecules on silicon and metals, r²SCAN+rVV10's energy from the gas was off by 0.38 eV on average (70% of their mean size), and too low in 16. Against seven measured activation energies of eliminations from silanes, halodisilanes and germanes in the gas, r²SCAN+rVV10 with zero-point terms was off by 0.18 eV on average (8%), and missed our mark on the changes between like reactions (0.28 eV off, or about 100% of their mean size). On those molecules ωB97M-V (7%) and CCSD(T) (5%) met our marks. The highest step of one atom's removal didn't predict the measured activation energies of eight whole etches of Si and SiO₂, and missed our mark. Three of those, all by halogens or their atoms, had a stage for which no path to a stable product was found, and the other five were off by 0.8 eV on average (about 80%). RPBE has no dispersion term, so can put a state that dispersion binds, as it does a large adsorbed molecule, far too high. The methods' agreement is therefore also counted without it. A value “on a cluster” is a hybrid's on the slab, corrected to the named method on a cluster that is cut from it, and so isn't independent of that hybrid's."}], "members": [{"member": "Ge(111), with one H on each top Ge atom; site 1; (*Ge)₃Ge(NH₂); bond to *Ge (a back bond)", "note": "Its own record lists a doubt.", "r²SCAN+rVV10": 2.32, "HSE06-D3(BJ)": 2.52, "rev-vdW-DF2": 2.27, "RPBE": 2.43, "ωB97M-V": 2.48}, {"member": "β-Si₃N₄(0001) with 6.0 NH₂ and 6.0 NH per nm²; site 1; (*N)₂(*NH)Si(NH₂); bond to *N (a back bond)", "note": "Its own record lists a doubt.", "r²SCAN+rVV10": 1.88, "CCSD(T) on a cluster": 1.93, "HSE06-D3(BJ)": 2.03, "rev-vdW-DF2": 1.86, "RPBE": 2.31, "ωB97M-V": 1.84}, {"member": "β-Si₃N₄(0001) with 6.0 NH₂ and 6.0 NH per nm²; site 1; (*N)₂(*NH)Si(NH₂); bond to *NH (a back bond)", "note": "Only a part of the step has a saddle. The bond may stay as a dative one, so this is an addition across it."}], "agreement": {"margin": 0.03, "all methods but RPBE and CCSD(T) on a cluster": {"on_each_member's_sign": {"agree": 2, "disagree": 0}, "on_each_pair's_order": {"agree": 1, "disagree": 0}}, "all methods": {"on_each_member's_sign": {"agree": 2, "disagree": 0}, "on_each_pair's_order": {"agree": 1, "disagree": 0}}, "HSE06-D3(BJ) against r²SCAN+rVV10": {"on_each_member's_sign": {"agree": 2, "disagree": 0}, "on_each_pair's_order": {"agree": 1, "disagree": 0}, "mean_difference": 0.175, "mean_absolute_difference_as_percent_of_the_mean_size": 8.3, "mean_absolute_difference_in_changes_between_members_as_percent_of_their_mean_size": 11.4}, "rev-vdW-DF2 against r²SCAN+rVV10": {"on_each_member's_sign": {"agree": 2, "disagree": 0}, "on_each_pair's_order": {"agree": 1, "disagree": 0}, "mean_difference": -0.035, "mean_absolute_difference_as_percent_of_the_mean_size": 1.7, "mean_absolute_difference_in_changes_between_members_as_percent_of_their_mean_size": 6.8}, "ωB97M-V against r²SCAN+rVV10": {"on_each_member's_sign": {"agree": 2, "disagree": 0}, "on_each_pair's_order": {"agree": 1, "disagree": 0}, "mean_difference": 0.06, "mean_absolute_difference_as_percent_of_the_mean_size": 4.8, "mean_absolute_difference_in_changes_between_members_as_percent_of_their_mean_size": 45.5}, "RPBE against r²SCAN+rVV10": {"on_each_member's_sign": {"agree": 2, "disagree": 0}, "on_each_pair's_order": {"agree": 1, "disagree": 0}, "mean_difference": 0.27, "mean_absolute_difference_as_percent_of_the_mean_size": 12.9, "mean_absolute_difference_in_changes_between_members_as_percent_of_their_mean_size": 72.7}}}, {"quantity": "the saddle's energy from the gas, in eV", "methods_and_checks": [{"for": ["Ge(111), with one H on each top Ge atom; site 1; (*Ge)₃Ge(NH₂); bond to *Ge (a back bond)"], "about": "Plane-wave PAW DFT on slabs in the DFT code, with no zero-point terms. A learned potential proposed the structures, r²SCAN+rVV10 converged them, and any other method is a single point on those. Where 17 saddles from the same search were set against experiments, mostly for small molecules on silicon and metals, r²SCAN+rVV10's energy from the gas was off by 0.38 eV on average (70% of their mean size), and too low in 16. Against seven measured activation energies of eliminations from silanes, halodisilanes and germanes in the gas, r²SCAN+rVV10 with zero-point terms was off by 0.18 eV on average (8%), and missed our mark on the changes between like reactions (0.28 eV off, or about 100% of their mean size). On those molecules ωB97M-V (7%) and CCSD(T) (5%) met our marks. The highest step of one atom's removal didn't predict the measured activation energies of eight whole etches of Si and SiO₂, and missed our mark. Three of those, all by halogens or their atoms, had a stage for which no path to a stable product was found, and the other five were off by 0.8 eV on average (about 80%). RPBE has no dispersion term, so can put a state that dispersion binds, as it does a large adsorbed molecule, far too high. The methods' agreement is therefore also counted without it."}, {"for": ["β-Si₃N₄(0001) with 6.0 NH₂ and 6.0 NH per nm²; site 1; (*N)₂(*NH)Si(NH₂); bond to *N (a back bond)", "β-Si₃N₄(0001) with 6.0 NH₂ and 6.0 NH per nm²; site 1; (*N)₂(*NH)Si(NH₂); bond to *NH (a back bond)"], "about": "Plane-wave PAW DFT on slabs in the DFT code, with no zero-point terms. A learned potential proposed the structures, r²SCAN+rVV10 converged them, and any other method is a single point on those. Where 17 saddles from the same search were set against experiments, mostly for small molecules on silicon and metals, r²SCAN+rVV10's energy from the gas was off by 0.38 eV on average (70% of their mean size), and too low in 16. Against seven measured activation energies of eliminations from silanes, halodisilanes and germanes in the gas, r²SCAN+rVV10 with zero-point terms was off by 0.18 eV on average (8%), and missed our mark on the changes between like reactions (0.28 eV off, or about 100% of their mean size). On those molecules ωB97M-V (7%) and CCSD(T) (5%) met our marks. The highest step of one atom's removal didn't predict the measured activation energies of eight whole etches of Si and SiO₂, and missed our mark. Three of those, all by halogens or their atoms, had a stage for which no path to a stable product was found, and the other five were off by 0.8 eV on average (about 80%). RPBE has no dispersion term, so can put a state that dispersion binds, as it does a large adsorbed molecule, far too high. The methods' agreement is therefore also counted without it. A value “on a cluster” is a hybrid's on the slab, corrected to the named method on a cluster that is cut from it, and so isn't independent of that hybrid's."}], "members": [{"member": "Ge(111), with one H on each top Ge atom; site 1; (*Ge)₃Ge(NH₂); bond to *Ge (a back bond)", "note": "Its own record lists a doubt.", "r²SCAN+rVV10": 1.64, "HSE06-D3(BJ)": 1.9, "rev-vdW-DF2": 1.63, "RPBE": 2.07, "ωB97M-V": 1.88}, {"member": "β-Si₃N₄(0001) with 6.0 NH₂ and 6.0 NH per nm²; site 1; (*N)₂(*NH)Si(NH₂); bond to *N (a back bond)", "note": "Its own record lists a doubt.", "r²SCAN+rVV10": 1.09, "CCSD(T) on a cluster": 1.3, "HSE06-D3(BJ)": 1.31, "rev-vdW-DF2": 1.12, "RPBE": 1.81, "ωB97M-V": 1.16}, {"member": "β-Si₃N₄(0001) with 6.0 NH₂ and 6.0 NH per nm²; site 1; (*N)₂(*NH)Si(NH₂); bond to *NH (a back bond)", "note": "Only a part of the step has a saddle. The bond may stay as a dative one, so this is an addition across it."}], "agreement": {"margin": 0.03, "all methods but RPBE and CCSD(T) on a cluster": {"on_each_member's_sign": {"agree": 2, "disagree": 0}, "on_each_pair's_order": {"agree": 1, "disagree": 0}}, "all methods": {"on_each_member's_sign": {"agree": 2, "disagree": 0}, "on_each_pair's_order": {"agree": 1, "disagree": 0}}, "HSE06-D3(BJ) against r²SCAN+rVV10": {"on_each_member's_sign": {"agree": 2, "disagree": 0}, "on_each_pair's_order": {"agree": 1, "disagree": 0}, "mean_difference": 0.24, "mean_absolute_difference_as_percent_of_the_mean_size": 17.6, "mean_absolute_difference_in_changes_between_members_as_percent_of_their_mean_size": 7.3}, "rev-vdW-DF2 against r²SCAN+rVV10": {"on_each_member's_sign": {"agree": 2, "disagree": 0}, "on_each_pair's_order": {"agree": 1, "disagree": 0}, "mean_difference": 0.01, "mean_absolute_difference_as_percent_of_the_mean_size": 1.5, "mean_absolute_difference_in_changes_between_members_as_percent_of_their_mean_size": 7.3}, "ωB97M-V against r²SCAN+rVV10": {"on_each_member's_sign": {"agree": 2, "disagree": 0}, "on_each_pair's_order": {"agree": 1, "disagree": 0}, "mean_difference": 0.155, "mean_absolute_difference_as_percent_of_the_mean_size": 11.4, "mean_absolute_difference_in_changes_between_members_as_percent_of_their_mean_size": 30.9}, "RPBE against r²SCAN+rVV10": {"on_each_member's_sign": {"agree": 2, "disagree": 0}, "on_each_pair's_order": {"agree": 1, "disagree": 0}, "mean_difference": 0.575, "mean_absolute_difference_as_percent_of_the_mean_size": 42.1, "mean_absolute_difference_in_changes_between_members_as_percent_of_their_mean_size": 52.7}}}, {"quantity": "the adsorption energy, in eV", "methods_and_checks": [{"for": ["Ge(111), with one H on each top Ge atom; site 1; (*Ge)₃Ge(NH₂); bond to *Ge (a back bond)"], "about": "Plane-wave PAW DFT on slabs in the DFT code, with no zero-point terms. A learned potential proposed the structures, r²SCAN+rVV10 converged them, and any other method is a single point on those. Where 17 saddles from the same search were set against experiments, mostly for small molecules on silicon and metals, r²SCAN+rVV10's energy from the gas was off by 0.38 eV on average (70% of their mean size), and too low in 16. Against seven measured activation energies of eliminations from silanes, halodisilanes and germanes in the gas, r²SCAN+rVV10 with zero-point terms was off by 0.18 eV on average (8%), and missed our mark on the changes between like reactions (0.28 eV off, or about 100% of their mean size). On those molecules ωB97M-V (7%) and CCSD(T) (5%) met our marks. The highest step of one atom's removal didn't predict the measured activation energies of eight whole etches of Si and SiO₂, and missed our mark. Three of those, all by halogens or their atoms, had a stage for which no path to a stable product was found, and the other five were off by 0.8 eV on average (about 80%). RPBE has no dispersion term, so can put a state that dispersion binds, as it does a large adsorbed molecule, far too high. The methods' agreement is therefore also counted without it."}, {"for": ["β-Si₃N₄(0001) with 6.0 NH₂ and 6.0 NH per nm²; site 1; (*N)₂(*NH)Si(NH₂); bond to *N (a back bond)", "β-Si₃N₄(0001) with 6.0 NH₂ and 6.0 NH per nm²; site 1; (*N)₂(*NH)Si(NH₂); bond to *NH (a back bond)"], "about": "Plane-wave PAW DFT on slabs in the DFT code, with no zero-point terms. A learned potential proposed the structures, r²SCAN+rVV10 converged them, and any other method is a single point on those. Where 17 saddles from the same search were set against experiments, mostly for small molecules on silicon and metals, r²SCAN+rVV10's energy from the gas was off by 0.38 eV on average (70% of their mean size), and too low in 16. Against seven measured activation energies of eliminations from silanes, halodisilanes and germanes in the gas, r²SCAN+rVV10 with zero-point terms was off by 0.18 eV on average (8%), and missed our mark on the changes between like reactions (0.28 eV off, or about 100% of their mean size). On those molecules ωB97M-V (7%) and CCSD(T) (5%) met our marks. The highest step of one atom's removal didn't predict the measured activation energies of eight whole etches of Si and SiO₂, and missed our mark. Three of those, all by halogens or their atoms, had a stage for which no path to a stable product was found, and the other five were off by 0.8 eV on average (about 80%). RPBE has no dispersion term, so can put a state that dispersion binds, as it does a large adsorbed molecule, far too high. The methods' agreement is therefore also counted without it. A value “on a cluster” is a hybrid's on the slab, corrected to the named method on a cluster that is cut from it, and so isn't independent of that hybrid's."}], "members": [{"member": "Ge(111), with one H on each top Ge atom; site 1; (*Ge)₃Ge(NH₂); bond to *Ge (a back bond)", "note": "Its own record lists a doubt.", "r²SCAN+rVV10": -0.67, "HSE06-D3(BJ)": -0.63, "rev-vdW-DF2": -0.64, "RPBE": -0.36, "ωB97M-V": -0.6}, {"member": "β-Si₃N₄(0001) with 6.0 NH₂ and 6.0 NH per nm²; site 1; (*N)₂(*NH)Si(NH₂); bond to *N (a back bond)", "note": "Its own record lists a doubt.", "r²SCAN+rVV10": -0.8, "CCSD(T) on a cluster": -0.64, "HSE06-D3(BJ)": -0.72, "rev-vdW-DF2": -0.73, "RPBE": -0.5, "ωB97M-V": -0.68}, {"member": "β-Si₃N₄(0001) with 6.0 NH₂ and 6.0 NH per nm²; site 1; (*N)₂(*NH)Si(NH₂); bond to *NH (a back bond)", "note": "Its own record lists a doubt. The bond may stay as a dative one, so this is an addition across it.", "r²SCAN+rVV10": -0.8, "CCSD(T) on a cluster": -0.63, "HSE06-D3(BJ)": -0.72, "rev-vdW-DF2": -0.73, "RPBE": -0.5, "ωB97M-V": -0.67}], "agreement": {"margin": 0.03, "all methods but RPBE and CCSD(T) on a cluster": {"on_each_member's_sign": {"agree": 3, "disagree": 0}, "on_each_pair's_order": {"agree": 2, "disagree": 0, "too_close_to_tell": 1}}, "all methods": {"on_each_member's_sign": {"agree": 3, "disagree": 0}, "on_each_pair's_order": {"agree": 2, "disagree": 0, "too_close_to_tell": 1}}, "HSE06-D3(BJ) against r²SCAN+rVV10": {"on_each_member's_sign": {"agree": 3, "disagree": 0}, "on_each_pair's_order": {"agree": 2, "disagree": 0, "too_close_to_tell": 1}, "mean_difference": 0.0667, "mean_absolute_difference_as_percent_of_the_mean_size": 8.8, "mean_absolute_difference_in_changes_between_members_as_percent_of_their_mean_size": 30.8}, "rev-vdW-DF2 against r²SCAN+rVV10": {"on_each_member's_sign": {"agree": 3, "disagree": 0}, "on_each_pair's_order": {"agree": 2, "disagree": 0, "too_close_to_tell": 1}, "mean_difference": 0.0567, "mean_absolute_difference_as_percent_of_the_mean_size": 7.5, "mean_absolute_difference_in_changes_between_members_as_percent_of_their_mean_size": 30.8}, "ωB97M-V against r²SCAN+rVV10": {"on_each_member's_sign": {"agree": 3, "disagree": 0}, "on_each_pair's_order": {"agree": 2, "disagree": 0, "too_close_to_tell": 1}, "mean_difference": 0.107, "mean_absolute_difference_as_percent_of_the_mean_size": 14.1, "mean_absolute_difference_in_changes_between_members_as_percent_of_their_mean_size": 46.2}, "RPBE against r²SCAN+rVV10": {"on_each_member's_sign": {"agree": 3, "disagree": 0}, "on_each_pair's_order": {"agree": 2, "disagree": 0, "too_close_to_tell": 1}, "mean_difference": 0.303, "mean_absolute_difference_as_percent_of_the_mean_size": 40.1, "mean_absolute_difference_in_changes_between_members_as_percent_of_their_mean_size": 7.7}, "CCSD(T) on a cluster against r²SCAN+rVV10": {"on_each_member's_sign": {"agree": 2, "disagree": 0}, "on_each_pair's_order": {"agree": 0, "disagree": 0, "too_close_to_tell": 1}, "mean_difference": 0.165, "mean_absolute_difference_as_percent_of_the_mean_size": 20.6, "mean_absolute_difference_in_changes_between_members_as_percent_of_their_mean_size": null}}}, {"quantity": "the reaction energy, in eV", "methods_and_checks": [{"for": ["Ge(111), with one H on each top Ge atom; site 1; (*Ge)₃Ge(NH₂); bond to *Ge (a back bond)"], "about": "Plane-wave PAW DFT on slabs in the DFT code, with no zero-point terms. A learned potential proposed the structures, r²SCAN+rVV10 converged them, and any other method is a single point on those. Where 17 saddles from the same search were set against experiments, mostly for small molecules on silicon and metals, r²SCAN+rVV10's energy from the gas was off by 0.38 eV on average (70% of their mean size), and too low in 16. Against seven measured activation energies of eliminations from silanes, halodisilanes and germanes in the gas, r²SCAN+rVV10 with zero-point terms was off by 0.18 eV on average (8%), and missed our mark on the changes between like reactions (0.28 eV off, or about 100% of their mean size). On those molecules ωB97M-V (7%) and CCSD(T) (5%) met our marks. The highest step of one atom's removal didn't predict the measured activation energies of eight whole etches of Si and SiO₂, and missed our mark. Three of those, all by halogens or their atoms, had a stage for which no path to a stable product was found, and the other five were off by 0.8 eV on average (about 80%). RPBE has no dispersion term, so can put a state that dispersion binds, as it does a large adsorbed molecule, far too high. The methods' agreement is therefore also counted without it."}, {"for": ["β-Si₃N₄(0001) with 6.0 NH₂ and 6.0 NH per nm²; site 1; (*N)₂(*NH)Si(NH₂); bond to *N (a back bond)", "β-Si₃N₄(0001) with 6.0 NH₂ and 6.0 NH per nm²; site 1; (*N)₂(*NH)Si(NH₂); bond to *NH (a back bond)"], "about": "Plane-wave PAW DFT on slabs in the DFT code, with no zero-point terms. A learned potential proposed the structures, r²SCAN+rVV10 converged them, and any other method is a single point on those. Where 17 saddles from the same search were set against experiments, mostly for small molecules on silicon and metals, r²SCAN+rVV10's energy from the gas was off by 0.38 eV on average (70% of their mean size), and too low in 16. Against seven measured activation energies of eliminations from silanes, halodisilanes and germanes in the gas, r²SCAN+rVV10 with zero-point terms was off by 0.18 eV on average (8%), and missed our mark on the changes between like reactions (0.28 eV off, or about 100% of their mean size). On those molecules ωB97M-V (7%) and CCSD(T) (5%) met our marks. The highest step of one atom's removal didn't predict the measured activation energies of eight whole etches of Si and SiO₂, and missed our mark. Three of those, all by halogens or their atoms, had a stage for which no path to a stable product was found, and the other five were off by 0.8 eV on average (about 80%). RPBE has no dispersion term, so can put a state that dispersion binds, as it does a large adsorbed molecule, far too high. The methods' agreement is therefore also counted without it. A value “on a cluster” is a hybrid's on the slab, corrected to the named method on a cluster that is cut from it, and so isn't independent of that hybrid's."}], "members": [{"member": "Ge(111), with one H on each top Ge atom; site 1; (*Ge)₃Ge(NH₂); bond to *Ge (a back bond)", "note": "Its own record lists a doubt. It's to the lowest product found. The path's own is +0.38 eV in r²SCAN+rVV10. ", "r²SCAN+rVV10": 0.21, "HSE06-D3(BJ)": 0.45, "rev-vdW-DF2": 0.34, "RPBE": 0.75, "ωB97M-V": 0.29}, {"member": "β-Si₃N₄(0001) with 6.0 NH₂ and 6.0 NH per nm²; site 1; (*N)₂(*NH)Si(NH₂); bond to *N (a back bond)", "note": "Its own record lists a doubt. It's to the lowest product found. The path's own is -0.11 eV in r²SCAN+rVV10.", "r²SCAN+rVV10": -0.41, "CCSD(T) on a cluster": -0.22, "HSE06-D3(BJ)": -0.21, "rev-vdW-DF2": -0.27, "RPBE": 0.04, "ωB97M-V": -0.28}, {"member": "β-Si₃N₄(0001) with 6.0 NH₂ and 6.0 NH per nm²; site 1; (*N)₂(*NH)Si(NH₂); bond to *NH (a back bond)", "note": "Its own record lists a doubt. The bond may stay as a dative one, so this is an addition across it.", "r²SCAN+rVV10": 0.2, "CCSD(T) on a cluster": 0.38, "HSE06-D3(BJ)": 0.38, "rev-vdW-DF2": 0.3, "RPBE": 0.87, "ωB97M-V": 0.33}], "agreement": {"margin": 0.03, "all methods but RPBE and CCSD(T) on a cluster": {"on_each_member's_sign": {"agree": 3, "disagree": 0}, "on_each_pair's_order": {"agree": 2, "disagree": 1}}, "all methods": {"on_each_member's_sign": {"agree": 2, "disagree": 1}, "on_each_pair's_order": {"agree": 2, "disagree": 1}}, "HSE06-D3(BJ) against r²SCAN+rVV10": {"on_each_member's_sign": {"agree": 3, "disagree": 0}, "on_each_pair's_order": {"agree": 2, "disagree": 0, "too_close_to_tell": 1}, "mean_difference": 0.207, "mean_absolute_difference_as_percent_of_the_mean_size": 75.6, "mean_absolute_difference_in_changes_between_members_as_percent_of_their_mean_size": 9.7}, "rev-vdW-DF2 against r²SCAN+rVV10": {"on_each_member's_sign": {"agree": 3, "disagree": 0}, "on_each_pair's_order": {"agree": 2, "disagree": 0, "too_close_to_tell": 1}, "mean_difference": 0.123, "mean_absolute_difference_as_percent_of_the_mean_size": 45.1, "mean_absolute_difference_in_changes_between_members_as_percent_of_their_mean_size": 6.5}, "ωB97M-V against r²SCAN+rVV10": {"on_each_member's_sign": {"agree": 3, "disagree": 0}, "on_each_pair's_order": {"agree": 2, "disagree": 0, "too_close_to_tell": 1}, "mean_difference": 0.113, "mean_absolute_difference_as_percent_of_the_mean_size": 41.5, "mean_absolute_difference_in_changes_between_members_as_percent_of_their_mean_size": 8.1}, "RPBE against r²SCAN+rVV10": {"on_each_member's_sign": {"agree": 2, "disagree": 1}, "on_each_pair's_order": {"agree": 2, "disagree": 0, "too_close_to_tell": 1}, "mean_difference": 0.553, "mean_absolute_difference_as_percent_of_the_mean_size": 202.4, "mean_absolute_difference_in_changes_between_members_as_percent_of_their_mean_size": 35.5}, "CCSD(T) on a cluster against r²SCAN+rVV10": {"on_each_member's_sign": {"agree": 2, "disagree": 0}, "on_each_pair's_order": {"agree": 1, "disagree": 0}, "mean_difference": 0.185, "mean_absolute_difference_as_percent_of_the_mean_size": 60.7, "mean_absolute_difference_in_changes_between_members_as_percent_of_their_mean_size": 1.6}}}]}